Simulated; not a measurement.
{"material": "amorphous HfO₂", "defect": "interstitial B", "method": "These results are calculated by density functional theory, in the hybrid HSE06 unless a key names another functional. The film is modelled by 6 periodic cells, with no surface, which were chosen from 12 for a low energy and a wide gap. First the learned potential PET-MAD-S 1.6 quenched them from the melt at about 70 K/ps, with springs to keep hot anions from pairing. r²SCAN then aged each by keeping whichever of over 100 local disturbances lowered it, and r²SCAN+rVV10 relaxed it to zero stress. Plain r²SCAN then relaxed its atoms once more. Each site is a random hollow of a cell. The film only relaxes about the defect, and isn't melted or annealed with it, so an impurity that was there during growth may be bonded otherwise. The search can move the defect by a bond or more, and to another place at each charge. Our plane-wave PAW DFT code relaxed each charge at fixed volume and spin, first in r²SCAN (500 eV) from distorted starts and from the neighbouring charges' structures, and then in HSE06 (450 eV) from the best of those, at Γ. Spin–orbit coupling and zero-point motion are left out. Charged cells have Kumagai and Oba's correction, and vertical levels that of Gake et al., both in our own code, with the film's dielectric constants from perturbation theory in r²SCAN, at Γ in one to three of its cells.", "known_error": "In our tests, mostly on vacancies, H and main-group guests in oxides and nitrides, a site's thermodynamic level in HSE06 moved by 0.05 eV in VASP at the same structures (root mean square), by 0.2 in a cell four times as large, and by 0.2 with 60% more starts, which moved a mean of six sites by 0.1. Most hardly moved, and a few by 1 eV or more. Those starts moved HSE06's vertical levels by 0.4 eV, and formation energies in both HSE06 and r²SCAN by 0.2, apart from two sites in Si₃N₄. Where we compared them, HSE06's gaps of such cells lay from about 1.5 eV under measured ones (SiO₂ and AlN) to about 1 over (Nb₂O₅), so whether a level near an edge is in a real film's gap isn't settled.", "check_against_measurements": "In HSE06, eleven vertical levels in amorphous oxides were 0.9 eV from measured absorption, photoemission and detrapping energies (root mean square), which misses our bar of 0.6, though an absorption also has the attraction that these leave out. The error in a change was 1.2 eV, against 2.1 for predicting none. HSE06's thermodynamic levels in two silicate glasses failed against redox potentials in melts: under 80% of pairs were in order, and changes were worse than predicting none. A melt compensates each charge and these cells don't, and the errors follow the defect's charge, by about 1 eV for each unit.", "definitions": "A level is the Fermi level at which two relaxed charges are equal in energy, whatever barrier lies between them. A vertical level keeps the atoms of its first charge, and has no attraction between electron and hole. Each method's edges are its own highest filled and lowest empty levels of the same cell with nothing added. They can be tail states, and they and the film's own traps can lie on the miscoordinated atoms that a fast quench leaves. U is the level at which a charge gains an electron less that at which it loses one. It is given only at sites where every carrier is on or beside the defect, and the spin on the B changes in both steps with no bond between anions made or broken, so its mean needn't be the difference of the mean levels. A carrier counts as spread if under about half of it lies in a sphere of 15 atoms' volume. So small a cell can't hold a shallow, hydrogen-like state. A state with no unpaired electron is spin-restricted. Each method has its own state of each charge, which is the lowest that it found, except that one with a spread carrier has to be 0.7 eV lower to count, and one with a carrier trapped elsewhere 0.5 eV. Charges that weren't tried can be lower, as the film itself can trap further carriers. A bond is any contact within 0.45 Å of the covalent radii's sum that no third atom bridges at over 80°. Formation energies have the Fermi level at the method's own valence edge, and exchange atoms with α-rhombohedral B. They leave out what the glass itself gained, where undoing the defect shows a gain. If the B held all the change, its formal valence would be the charge. An atom's spin or share is that in its Voronoi cell.", "charges_tried": ["+3", "+2", "+1"], "site": "3 of 6", "place_angstrom": [3.51, 7.67, 7.99], "the_host_cells_atoms_by_number_of_bonds_in_r2scan": {"Hf": {"5": 1, "6": 13, "7": 21, "8": 1}, "O": {"2": 1, "3": 49, "4": 21, "5": 1}}, "structure_before_relaxing_made_from_the_r2scan_host": {"lattice_angstrom": [[10.938, -0.028, -0.03], [-0.025, 11.198, -0.152], [-0.032, -0.155, 10.97]], "positions_angstrom": {"Hf1": [6.68, 6.66, 3.52], "Hf2": [5.98, 1.16, 1.39], "Hf3": [10.53, 9.28, 6.73], "Hf4": [8.79, 0.35, 9.76], "Hf5": [5.12, 8.15, 1.07], "Hf6": [5.06, 5.29, 9.14], "Hf7": [2.03, 9.23, 1.51], "Hf8": [10.78, 1.2, 7.3], "Hf9": [0.88, 11.02, 4.26], "Hf10": [2.1, 4.07, 8.31], "Hf11": [7.64, 8.37, 9.2], "Hf12": [6.44, 10.15, 6.79], "Hf13": [2.28, 2.23, 1.56], "Hf14": [10.41, 8.07, 0.11], "Hf15": [1.04, 5.84, 5.53], "Hf16": [5.57, 2.1, 8.78], "Hf17": [10.15, 6.3, 8.27], "Hf18": [4.31, 5.18, 5.21], "Hf19": [4.87, 4.41, 1.29], "Hf20": [6.79, 6.37, 6.71], "Hf21": [10.22, 4.42, 2.96], "Hf22": [9.7, 7.99, 3.35], "Hf23": [2.2, 5.89, 10.92], "Hf24": [1.15, -0.02, 10.28], "Hf25": [4.48, 10.11, 9.85], "Hf26": [7.17, 3.62, 3.73], "Hf27": [3.73, 8.35, 4.34], "Hf28": [1.99, 2.65, 5.27], "Hf29": [8.8, 1.16, 4.87], "Hf30": [8.14, 5.59, 0.51], "Hf31": [3.17, 10.43, 6.83], "Hf32": [6.45, 10.24, 3.34], "Hf33": [9.12, 10.87, 1.59], "Hf34": [5.0, 1.33, 5.14], "Hf35": [8.44, 3.49, 8.12], "Hf36": [10.64, 3.07, 10.77], "O37": [4.13, 3.11, 4.81], "O38": [10.12, 0.3, 3.44], "O39": [2.72, 10.81, 8.86], "O40": [5.93, 8.7, 10.24], "O41": [3.45, 8.84, 10.97], "O42": [2.77, 8.72, 6.07], "O43": [6.44, 3.84, 8.11], "O44": [6.55, 6.6, 8.76], "O45": [6.88, 2.2, 5.1], "O46": [9.47, 10.98, 6.2], "O47": [2.85, 4.48, 1.15], "O48": [9.28, 4.02, 1.08], "O49": [10.67, 6.25, 3.95], "O50": [9.57, 6.83, 1.56], "O51": [7.49, 10.39, 8.51], "O52": [5.23, 0.78, 10.31], "O53": [7.72, 0.53, 11.42], "O54": [2.3, 9.81, 3.5], "O55": [0.19, 7.32, 6.65], "O56": [2.79, 6.46, 4.64], "O57": [10.61, 10.83, 8.56], "O58": [3.47, 7.97, 2.3], "O59": [5.57, 10.28, 1.34], "O60": [8.95, 9.64, -0.3], "O61": [5.37, 0.91, 7.2], "O62": [8.14, 7.46, 4.57], "O63": [7.1, 8.33, 7.02], "O64": [10.7, 9.17, 4.68], "O65": [1.09, 4.36, 10.06], "O66": [9.1, 3.02, 3.86], "O67": [0.47, 6.8, 9.77], "O68": [8.19, 9.33, 2.62], "O69": [4.89, 10.07, 5.2], "O70": [5.29, 7.09, 5.11], "O71": [1.27, 7.32, 1.15], "O72": [0.41, 4.92, 7.39], "O73": [1.51, 1.97, 10.61], "O74": [8.54, 5.43, 7.22], "O75": [4.37, 6.29, 0.14], "O76": [7.69, 0.67, 2.88], "O77": [10.01, 2.09, 9.04], "O78": [4.01, 3.38, 8.98], "O79": [9.32, 4.5, 9.63], "O80": [0.77, 4.07, 4.46], "O81": [5.13, 5.16, 3.13], "O82": [9.46, 8.28, 8.15], "O83": [4.26, 2.41, 1.27], "O84": [7.54, 1.86, 9.11], "O85": [6.68, 6.8, 1.4], "O86": [0.9, 9.48, -0.3], "O87": [7.26, 10.9, 5.1], "O88": [6.61, 5.03, 5.09], "O89": [9.15, 2.34, 6.62], "O90": [2.61, 4.49, 6.27], "O91": [5.66, 8.41, 3.12], "O92": [1.95, 1.58, 3.46], "O93": [3.05, 0.81, 5.67], "O94": [2.23, 11.33, 0.97], "O95": [5.2, 0.71, 3.31], "O96": [0.23, 1.56, 5.35], "O97": [3.02, 5.78, 8.99], "O98": [1.09, 10.68, 6.47], "O99": [4.92, 5.58, 7.08], "O100": [10.31, 0.84, 0.31], "O101": [0.56, 3.38, 1.78], "O102": [10.72, 9.29, 1.93], "O103": [6.3, 4.62, -0.23], "O104": [8.11, 5.24, 2.87], "O105": [4.79, 9.66, 7.92], "O106": [6.48, 3.09, 1.97], "O107": [8.74, 6.89, 10.13], "O108": [1.59, 2.31, 7.4], "B109": [3.51, 7.67, 7.99]}}, "gap_in_hse06_ev": 5.76, "gap_in_r2scan_ev": 4.62, "levels": [{"charges": "+3/+2", "above_valence_edge_in_hse06_ev": 4.73, "below_conduction_edge_in_hse06_ev": 1.03, "above_valence_edge_in_r2scan_ev": 3.77}, {"charges": "+2/+1", "above_valence_edge_in_hse06_ev": 2.93, "below_conduction_edge_in_hse06_ev": 2.83, "above_valence_edge_in_r2scan_ev": 2.24}, {"charges": "+3/+1", "above_valence_edge_in_hse06_ev": 3.83, "below_conduction_edge_in_hse06_ev": 1.93, "above_valence_edge_in_r2scan_ev": 3.01}], "vertical_levels": [{"from_charge": "+2", "to_charge": "+3", "above_valence_edge_in_hse06_ev": 0.97, "below_conduction_edge_in_hse06_ev": 4.78}, {"from_charge": "+2", "to_charge": "+1", "above_valence_edge_in_hse06_ev": 4.62, "below_conduction_edge_in_hse06_ev": 1.13}, {"from_charge": "+1", "to_charge": "+2", "above_valence_edge_in_hse06_ev": 1.17, "below_conduction_edge_in_hse06_ev": 4.59}], "u_by_charge_in_hse06_ev": {"+2": -1.81}, "states_in_hse06": [{"charge": "+3", "unpaired_electrons": 0, "lowest_of_the_charges_tried_at_fermi_levels": "below 3.83 eV", "formation_energy_in_r2scan_ev": -7.48, "correction_included_in_hse06_ev": 0.98, "bonds_of_the_added_B": "O at 1.33, O at 1.34, O at 1.42 Å", "unpaired_electrons_tried_in_either_method": [0], "starts": {"HSE06": 1, "r²SCAN": 11}, "largest_force_ev_per_angstrom": 0.041, "relaxed_positions_of_atoms_that_moved_over_0.15_angstrom": {"Hf15": [0.83, 5.66, 5.57], "Hf17": [10.0, 6.07, 8.58], "Hf27": [3.92, 8.55, 4.22], "Hf31": [3.21, 10.69, 6.99], "O39": [2.77, 10.94, 8.94], "O42": [3.04, 8.79, 6.21], "O49": [10.48, 6.2, 4.12], "O51": [7.6, 10.3, 8.44], "O55": [0.96, 7.63, 6.65], "O56": [2.54, 6.85, 5.07], "O61": [5.19, 0.89, 7.18], "O81": [4.94, 5.26, 3.13], "O82": [9.48, 7.97, 7.95], "O84": [7.47, 1.71, 8.95], "B109": [2.17, 7.79, 6.07]}}, {"charge": "+2", "unpaired_electrons": 1, "carriers": "on or beside the defect", "formation_energy_in_r2scan_ev": -3.71, "correction_included_in_hse06_ev": 0.47, "bonds_of_the_added_B": "O at 1.32, O at 1.33 Å", "atoms_with_most_spin": [{"atom": "B109", "spin": 0.61}], "other_minima": [{"uncorrected_energy_over_this_in_hse06_ev": 0.12, "unpaired_electrons": 1}], "unpaired_electrons_tried_in_either_method": [1], "starts": {"HSE06": 2, "r²SCAN": 18}, "largest_force_ev_per_angstrom": 0.018, "relaxed_positions_of_atoms_that_moved_over_0.15_angstrom": {"Hf3": [10.43, 9.39, 6.82], "Hf17": [10.06, 6.1, 8.49], "Hf31": [3.21, 10.62, 6.96], "O39": [2.79, 10.99, 8.92], "O42": [2.99, 8.63, 6.29], "O55": [0.86, 7.59, 6.65], "O72": [0.43, 5.11, 7.34], "O82": [9.48, 8.02, 7.98], "B109": [1.91, 8.3, 7.0]}}, {"charge": "+1", "unpaired_electrons": 0, "carriers": "on or beside the defect", "lowest_of_the_charges_tried_at_fermi_levels": "above 3.83 eV", "formation_energy_in_r2scan_ev": -1.46, "correction_included_in_hse06_ev": 0.16, "bonds_of_the_added_B": "O at 1.36, O at 1.36, Hf at 2.41 Å", "unpaired_electrons_tried_in_either_method": [0, 2], "starts": {"HSE06": 1, "r²SCAN": 28}, "largest_force_ev_per_angstrom": 0.026, "relaxed_positions_of_atoms_that_moved_over_0.15_angstrom": {"Hf3": [10.57, 9.38, 6.86], "Hf17": [10.09, 6.14, 8.47], "Hf31": [2.97, 10.47, 7.04], "O39": [2.76, 10.99, 8.98], "O42": [2.96, 8.54, 6.24], "O54": [2.25, 9.72, 3.63], "O55": [0.83, 7.52, 6.61], "O61": [5.55, 0.96, 7.19], "O72": [0.45, 5.09, 7.35], "O82": [9.5, 8.07, 8.01], "O93": [3.18, 0.9, 5.95], "O98": [1.06, 10.87, 6.29], "B109": [1.81, 8.39, 6.95]}}]}